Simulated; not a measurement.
{"formula": "Ca2MnGaO5", "space_group": "Ima2", "property": "surface energy and work function", "of": {"face": "(1 0 0)", "terminations": ["O, with Ca at 0.52 Å beneath it as cut", "GaO, with O at 1.59 Å beneath it as cut"]}, "method": {"name": "r²SCAN on a slab", "program": "dft", "known_error": "In our r²SCAN tests on four faces of Fe and Ni, work functions were 0.25 to 1.0 eV too low, and Fe's mean surface energy matched measurement; other magnets' are untested."}, "notes": ["The slab was started in the crystal's magnetic order, and no other was tried at the face.", "The surface stress is rough: in our test on one face of a metal, it went from 0.8 to 1.9 N/m with the mesh and the thickness.", "The moments are sizes, for each element's outermost atoms, however deep those lie. Each is within a sphere whose radius is about 0.4 of its atom's shortest bond, so a change in that bond at the face changes the value by that alone.", "The cut breaks 6.8 Ca–O (2.34 Å) and 6.8 Ga–O (1.82 Å) bonds per nm², for the two new faces together.", "The slab's two sides differ, so its energy and stress are their means, and any pair of numbers is in the order of the terminations.", "The slab's atoms weren't shaken in DFT, so any distortion that orders the orbitals at the face may have been missed. In our tests with a U on six faces whose ions have a choice of orbitals, shaking lowered two surface energies, by 12 and 23%.", "The slab is bare and stoichiometric. A learned potential (PET-OMat) chose its cut and starting positions, from which r²SCAN relaxed it, with its middle held. A reconstruction may have been missed, and no other thickness was tried.", "The remaining notes are on the crystal's structure and ground state.", "Without a U, r²SCAN can turn an insulating oxide or halide with moments into a metal.", "r²SCAN can give a metal moments that are too large, or that the real one lacks, and can choose the wrong order."], "caution": "Some of these results are doubtful; see the notes after them.", "values": {"mean_surface_energy_J_per_m2": 1.57, "work_function_eV": [2.52, 3.77], "mean_tensile_surface_stress_averaged_over_directions_N_per_m": 0.5, "outer_atoms_move_out_from_slab_middle_A": [{"O": -0.34}, {"Ga": -0.05, "O": 0.06}], "moment_within_spheres_of_topmost_atoms_μB": [{"Mn": 2.87}, {"Mn": 3.35}], "their_moment_within_spheres_in_the_crystal_μB": [{"Mn": 3.29}, {"Mn": 3.29}]}, "structure": {"cell": {"a": 14.921, "b": 5.546, "c": 5.308}, "sites": [["Ca", "8c", 0.1087, 0.0273, 0], ["Mn", "4a", 0, 0, 0.4887], ["Ga", "4b", 0.25, 0.5681, 0.0325], ["O", "4b", 0.25, 0.6219, 0.3859], ["O", "8c", 0.0129, 0.746, 0.2401], ["O", "8c", 0.1432, 0.0703, 0.4537]], "relaxed_in": "r²SCAN", "starting_structure": "a calculated one from the Materials Project", "slab": {"atoms": 36, "thickness_A": 14.9, "surface_cell": {"a": 5.31, "b": 5.55, "gamma": 90.0}}}, "ground_state": {"method": "r²SCAN", "program": "dft", "energy_above_hull_meV_per_atom": 0, "magnetic_order": "ferromagnetic", "kind_of_order_is_decided_in_this_method": false}, "notes_on_the_results": {"notes": ["In r²SCAN+U (U = 1.7 eV on Mn) the crystal is a metal. Here it's relaxed and cut without the U, which our slabs keep only for closed shells, or for magnets with a clear gap. The slab's d or f electrons may still have settled in other orbitals than the crystal's, which isn't checked directly.", "Another cut of this face gives 1.72 J/m², as the mean of its two sides.", "The remaining notes are on the crystal's structure and ground state.", "The magnetic order is undecided, since the lowest states are too close to rank with confidence."]}, "run_times": {"this_property": ["The learned potential PET-OMat, first guess at the structure, which DFT may not use (18 atoms): 19 s on 4 vCPUs (AMD EPYC).", "The learned potential PET-OMat, screening and relaxations of candidate slabs, 3 runs (at most 96 atoms): from 2.7 min (1 face) to 5.2 min (12 faces) on 16 vCPUs (AMD EPYC), summing to 11 min.", "r²SCAN relaxation in a fixed cell, 6 runs (spin-polarised, cell with vacuum): from 2.6 min (36 atoms, 49 k-points, 7 steps) to 5.6 min (72 atoms, 20 k-points, 6 steps) on 16 vCPUs (AMD EPYC), summing to 22 min.", "r²SCAN single point, 11 runs (spin-polarised): from 1.8 min (18 atoms, 1,056 k-points) to 6.1 min (72 atoms, 42 k-points, cell with vacuum) on 16 vCPUs (AMD EPYC), summing to 41 min.", "r²SCAN single point with band energies (72 atoms, 44 k-points, bands at 18 k-points, spin-polarised, cell with vacuum): 6.8 min on 16 vCPUs (AMD EPYC).", "Together these used 22 vCPU-hours.", "These runs were for 6 cuts of its faces together."]}}